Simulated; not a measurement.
{"formula": "Ca3Cu4Ge4", "space_group": "Immm", "property": "Bader charges", "method": {"name": "r²SCAN, with Bader's analysis of the density", "program": "our DFT code", "known_error": "In our tests on over 100 crystals, our DFT code's and VASP's mean charges of an element differed by 0.01 e in the median, and by about 0.3 e at most, in perchlorates, where our DFT code's match a calculation with all the electrons."}, "notes": ["Sites are numbered by element in the order of the structure's list, and are given only where an element's atoms differ by 0.05 e or more.", "A Bader charge is not an oxidation state: in a salt it's usually smaller, and in an alloy it also counts how the atoms share the space.", "Our own script averages the atoms' charges, and gives any maximum of the density on a bond between two like atoms of a non-metal or metalloid to those atoms.", "Electrons between the atoms, as in an electride, count as an atom's unless the density has a maximum there."], "caution": "The crystal's structure or ground state is in some doubt; see the notes after the results.", "structure": {"cell": {"a": 4.254, "b": 6.733, "c": 13.849}, "sites": [["Ca", "2a", 0, 0, 0], ["Ca", "4j", 0.5, 0, 0.3717], ["Cu", "8l", 0, 0.3136, 0.3296], ["Ge", "4h", 0, 0.1852, 0.5], ["Ge", "4i", 0, 0, 0.2207]], "relaxed_in": "r²SCAN", "starting_structure": "a calculated one from the Alexandria database"}, "values": {"mean_charges_e": {"Ca": 1.36, "Cu": -0.2, "Ge": -0.82}, "charges_of_unlike_sites_e": {"Ge1": -1.0, "Ge2": -0.64}, "mean_basin_volumes_Å3": {"Ca": 13.1, "Cu": 16.0, "Ge": 23.8}}, "ground_state": {"method": "r²SCAN", "program": "our DFT code", "energy_above_hull_meV_per_atom": 40, "magnetic_order": "none"}, "notes_on_the_results": {"notes": ["The remaining notes are on the crystal's structure and ground state.", "Another structure of this formula, one from Alexandria in space group Immm too but with its atoms arranged differently, lies 33 meV per atom below the crystal."]}, "run_times": {"this_property": ["Our DFT code, r²SCAN single point with Bader charges (11 atoms, 480 k-points): 38 s on 4 vCPUs (Intel Xeon)."]}}